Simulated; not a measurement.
{"formula": "Sr2N", "space_group": "R-3m", "property": "barrier to an atom's migration", "of": {"atom": "Sr", "mechanism": "vacancy", "path": "the easiest that leads in all three directions"}, "method": {"name": "r²SCAN+rVV10 in a supercell, on paths from nudged elastic bands in the learned potential PET-MAD", "program": "The DFT code, with UPET 0.3.1 and ASE 3.30 for the paths", "known_error": ""}, "notes": ["The barrier is the least energy, above the lowest form of one isolated vacancy, at which the hops that were found join into one network in three directions. The energy to make the vacancy, its binding to other defects, and zero-point motion are left out.", "The supercell has 48 atoms and repeats every 11.2 Å, with the crystal's lattice held. The vacancy is neutral, since the crystal is a metal.", "The potential's own figures and the size corrections come from structures that the learned potential PET-MAD relaxed and DFT didn't. The potential was trained on r²SCAN.", "Each energy has its own size correction, for the strain between the defect and its periodic copies, which the potential finds in a cell of 192 atoms.", "The search follows a limited number of forms and hops, and can miss a lower path.", "Fixed settings of the search for hops, unless a run says otherwise: BFGS relaxes the defect's forms to 0.015 eV/Å or for 150 steps, whichever comes first. Each hop is first relaxed halfway along, in up to 5 of the roomiest ways past the atoms in between. Only hops that may bear on a barrier, and a few more, get a band, by one of those ways. Another way gets one only if its middle lies below that band's top, so a lower way can be missed. A band starts with 5 to 9 images between its ends, and has springs of 1 eV/Å² and the improved tangent. FIRE moves it to 0.3 eV/Å or for 25 steps, and then, with its top image climbing and looser limits for the others, to 0.04 eV/Å or for 80 steps. A band that passes a resting place is split there. A top image that hasn't settled is then moved on its own, by BFGS. A hop is given up if its ends relax to other places, if over 0.12 eV/Å is left on its top image, or if an atom jumps over 2.2 Å between images. In a larger cell BFGS relaxes each form and saddle to 0.01 eV/Å or for 110 steps, with a saddle kept from moving along its unstable mode, or along its band if none is found. It counts as lost there if its fastest atom's distance to one of its 4 nearest neighbours changes by over 0.3 Å. Any band still running 120 minutes into the search is stopped, and so is any relaxation at 180 minutes.", "Fixed settings of the denser bands in PET-MAD: up to 12 hops that still have no saddle, and may decide the easiest path or the barrier that was asked for, get such bands from two starts, and keep the lower. Those have 7 to 35 images between their ends, whatever number the run has set, and springs of 5 eV/Å². FIRE moves them whole for up to 250 steps, and only then do their top images climb, by BFGS. They are given up 220 minutes into the search, and in this potential the search's other two limits on time are 180 minutes longer than usual.", "Fixed settings of DFT's correction of a hop: it takes up to 10 quasi-Newton steps, which start from the potential's force constants and move no atom over 0.2 Å. They end once the next is predicted to change the energy by under 0.02 eV, or 0.06 after the last that is allowed, and that change is added. A saddle whose first forces reach 0.15 eV/Å (rms) is also tested by a step off it, if any step is left."], "caution": "Some of these results are doubtful; see the notes after them.", "structure": {"cell": {"a": 3.818, "c": 20.894}, "sites": [["Sr", "6c", 0, 0, 0.2681], ["N", "3a", 0, 0, 0]], "relaxed_in": "r²SCAN+rVV10", "starting_structure": "a calculated one from the Materials Project"}, "values": {"barrier_in_all_three_directions_eV": 2.23, "hops_calculated_in_DFT": [{"between": "two Sr sites", "length_Å": 4.78, "saddle_above_the_lowest_form_eV": 2.23}], "neighbours_of_the_moving_atom": {"at_the_limiting_saddle": "2 N at 3.37 to 3.46 Å and 4 Sr at 3.66 to 3.76 Å", "nearest_other_atom_there": "Sr at 4.31 Å", "nearest_N_there_had_they_not_moved": "3.62 to 3.70 Å", "nearest_N_when_it_is_on_its_lattice_site": "3 at 2.59 Å"}, "size_correction_in_the_barrier_eV": -0.18, "by_the_learned_potential_alone": {"barrier_in_all_three_directions_eV": 2.18, "energies_along_the_limiting_hop_without_size_correction_eV": [0.0, 0.25, 1.16, 1.99, 2.36, 2.22, 1.95, 1.58, 1.09, 0.39, 0.0], "limiting_hop_bows_by_Å": 0.4}}, "ground_state": {"method": "r²SCAN+rVV10", "program": "dft", "energy_above_hull_meV_per_atom": 0, "magnetic_order": "none"}, "notes_on_the_results": {"notes": ["For the vacancy, DFT's energy is that of a structure which the potential relaxed and DFT didn't, since DFT's forces on it were already small. The path also needs 1 other kind of hop, with a lower saddle, which this calculation left to the potential.", "On the potential's vacancy and saddle, r²SCAN+rVV10 found forces of 0.07 eV/Å (rms). Relaxing the saddle in r²SCAN+rVV10 moved atoms by up to 0.20 Å. That took 1 step for the saddle.", "Of 5 candidate hops, the potential has a finished band for 3. With no correction for the cell's size, it has the limiting hop's top at 2.36 eV. The lowest hops that this calculation left to the potential are one of 3.51 Å, with its top at 0.87 eV; one of 3.82 Å along a, at 0.91 eV. Those with no finished band include one of 5.18 Å, whose roughly relaxed middle lies at 3.78 eV.", "The easiest path, which crosses the crystal in the ab plane, takes 0.78 eV, by a calculation that rests partly on structures which only the potential relaxed.", "In the supercell the potential has 0.91 eV for the saddle that limits its own easiest path, and on the same structures, with no atom moved, a second potential, PET-OMat, has 0.89 eV."]}, "run_times": {"this_property": ["The learned potential PET-MAD, relaxations and nudged elastic bands for a vacancy's hops, then single points of the smaller cell in PET-OMat (47 atoms, at least 3 paths, minima and saddles relaxed again with 191 atoms): 2.3 min on 16 vCPUs (AMD EPYC).", "The learned potential PET-MAD, finite-difference Hessian to precondition DFT's steps, 2 runs (47 atoms): 30 to 34 s each on 4 vCPUs (AMD EPYC).", "r²SCAN+rVV10 single point (47 atoms, 50 k-points): 54 s on 16 vCPUs (AMD EPYC).", "r²SCAN+rVV10 single point, 2 runs (47 atoms, 50 k-points): 70 to 86 s each on 16 vCPUs (AMD EPYC).", "Together these used 97 vCPU-minutes."]}}